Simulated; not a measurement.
{"formula": "Mn4PdS8", "space_group": "C2/m", "property": "Bader charges", "method": {"name": "r²SCAN, with Bader's analysis of the density", "program": "our DFT code", "known_error": "In our tests on over 100 crystals, our DFT code's and VASP's mean charges of an element differed by 0.01 e in the median, and by about 0.3 e at most, in perchlorates, where our DFT code's match a calculation with all the electrons."}, "notes": ["Sites are numbered by element in the order of the structure's list, and are given only where an element's atoms differ by 0.05 e or more.", "A Bader charge is not an oxidation state: in a salt it's usually smaller, and in an alloy it also counts how the atoms share the space.", "Our own script averages the atoms' charges, and gives any maximum of the density on a bond between two like atoms of a non-metal or metalloid to those atoms.", "Electrons between the atoms, as in an electride, count as an atom's unless the density has a maximum there.", "The remaining notes are on the crystal's structure and ground state.", "Without a U, r²SCAN can turn an insulating sulfide or selenide with moments into a metal, as r²SCAN did GaV₄S₈ in our tests, though most such metals had no gap in HSE06 either.", "r²SCAN can give a metal moments that are too large, or that the real one lacks, and can choose the wrong order."], "caution": "The crystal's structure or ground state is in some doubt; see the notes after the results.", "values": {"mean_charges_e": {"Mn": 1.31, "Pd": 0.46, "S": -0.71}, "charges_of_unlike_sites_e": {"S1": -0.7, "S2": -0.77, "S3": -0.7}, "mean_basin_volumes_Å3": {"Mn": 9.3, "Pd": 15.6, "S": 22.4}}, "structure": {"cell": {"a": 11.905, "b": 6.811, "c": 8.158, "beta": 135.38}, "sites": [["Mn", "4g", 0, 0.2703, 0], ["Mn", "4i", 0.2663, 0, 0.0207], ["Pd", "2c", 0, 0, 0.5], ["S", "4i", 0.0127, 0, 0.2018], ["S", "4i", 0.4619, 0, 0.7503], ["S", "8j", 0.2153, 0.2436, 0.7635]], "relaxed_in": "r²SCAN", "starting_structure": "a calculated one from the Alexandria database"}, "ground_state": {"method": "r²SCAN", "program": "our DFT code", "energy_above_hull_meV_per_atom": 39, "magnetic_order": "antiferromagnetic"}, "notes_on_the_results": {"notes": ["The remaining notes are on the crystal's structure and ground state.", "In its magnetic order, a distortion strains the crystal by up to 0.4% and shifts atoms by up to 0.02 Å, which is averaged out in the structure that is given."]}, "run_times": {"this_property": ["Our DFT code, r²SCAN single point with Bader charges (26 atoms, 180 k-points, spin-polarised): 1.9 min on 16 vCPUs (AMD EPYC)."]}}